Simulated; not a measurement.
{"formula": "Pd5Pt3", "space_group": "I-4m2", "property": "relaxed structure and formation energy", "method": {"name": "r²SCAN", "program": "dft", "known_error": "On alloys and other crystals with few anions or none in our tests, it missed measured formation enthalpies by 0.05 eV per atom and volumes by 1.5% on average. Its competing phases and elements may have used any of our builds. Put on one zero, their energies agreed within 0.13 meV per atom in nine of ten, but about one magnetic run in fifty ended in another state."}, "notes": ["A learned potential took the relaxation's first steps, and DFT finished it. No distortion of lower symmetry was looked for, except any that an order of spins or orbitals brings, so the crystal may be unstable against one.", "The values with spin–orbit coupling rest on a further run, with no atom moved and the spins started along c. All the others leave it out.", "The hull is built from a list of measured and predicted phases of these elements, in the same method. Most of those were relaxed by a learned potential and then loosely by DFT, which in a few left the potential's cell as it was.", "In our tests the cohesive energies of 22 transition metals missed by 0.4 eV per atom on average, and a compound carries its elements' errors in proportion.", "The states at the Fermi level are averaged over about 0.1 eV.", "A label such as Pd1 counts that element's sites, in the structure's order.", "The formation energy is relative to fcc Pd (ferromagnetic in r²SCAN, unlike the real metal; the moments lower that metal by about 10 meV per Pd atom) and fcc Pt.", "The magnetic orders were compared without spin–orbit coupling, which is strong on Pt, and can change which is lowest."], "caution": "Some of these results are doubtful; see the notes after them.", "structure": {"cell": {"a": 3.925, "c": 15.618}, "sites": [["Pd", "2a", 0, 0, 0], ["Pd", "4e", 0, 0, 0.2508], ["Pd", "4f", 0, 0.5, 0.1244], ["Pt", "2b", 0, 0, 0.5], ["Pt", "4f", 0, 0.5, 0.6255]], "relaxed_in": "r²SCAN", "before_relaxation": {"source": "a calculated one from the Alexandria database", "space_group": "I-4m2", "cell": {"a": 3.954, "c": 15.806}, "sites": [["Pd", "2a", 0, 0, 0], ["Pd", "4e", 0, 0, 0.2509], ["Pd", "4f", 0, 0.5, 0.1243], ["Pt", "2b", 0, 0, 0.5], ["Pt", "4f", 0, 0.5, 0.6255]]}}, "values": {"formation_energy_eV_per_atom": -0.025, "energy_above_hull_meV_per_atom": 10, "cohesive_energy_eV_per_atom": 4.72, "band_gap_eV": 0.0, "states_at_fermi_level_per_eV_per_atom": 1.54, "unenhanced_sommerfeld_coefficient_mJ_per_K2_per_mol_of_atoms": 3.64, "density_g_per_cm3": 15.43, "volume_Å3_per_atom": 15.03, "magnetic_order": "ferromagnetic", "kind_of_order_is_decided_in_this_method": false, "net_moment_μB_per_formula_unit": 2.43, "formation_energy_with_spin_orbit_eV_per_atom": -0.03, "band_gap_with_spin_orbit_eV": 0.0, "states_at_fermi_level_with_spin_orbit_per_eV_per_atom": 1.7, "dimensions_of_bonding": 3, "is_polar": false, "nearest_neighbours_Å": {"Pd–Pt": 2.75, "Pd–Pd": 2.76}, "neighbours": {"Pd1": "4 Pd at 2.76 Å and 8 Pt (4 at 2.77 and 4 at 2.78 Å) [cuboctahedron]", "Pd2": "4 Pt (2 at 2.75 and 2 at 2.77 Å) and 8 Pd (2 at 2.77 and 6 at 2.78 Å) [cuboctahedron]", "Pd3": "6 Pd (2 at 2.76, 2 at 2.77 and 2 at 2.78 Å) and 6 Pt (2 at 2.76 and 4 at 2.78 Å) [cuboctahedron]", "Pt1": "8 Pd (4 at 2.76 and 4 at 2.78 Å) and 4 Pt at 2.77 Å [cuboctahedron]", "Pt2": "10 Pd (2 at 2.75, 4 at 2.77 and 4 at 2.78 Å) and 2 Pt at 2.77 Å [cuboctahedron]"}, "lowest_mixture_of_other_formulas": [{"formula": "Pd3Pt", "space_group": "Cmmm", "share_of_atoms": 0.5, "formation_energy_eV_per_atom": -0.026, "structure_is_by_analogy": true}, {"formula": "PdPt", "space_group": "R-3m", "share_of_atoms": 0.5, "formation_energy_eV_per_atom": -0.04, "structure_is_from": "the Materials Project"}], "energy_above_that_mixture_meV_per_atom": 8}, "notes_on_the_results": {"notes": ["The crystal lies 10 meV per atom above another structure of this formula, one from Alexandria in space group R-3m. That structure has a formation energy of −0.035 eV per atom and 15.0 Å³ per atom, and is listed with 8 atoms in its primitive cell. On its own mesh of k-points, that structure's gap is zero in r²SCAN.", "The magnetic order is undecided, since the lowest states are too close to rank with confidence. DFT often gives a metal weak moments that the real one lacks, so this one's may not be real.", "Spin–orbit coupling's change in the states at the Fermi level is so large that it may come from a sharp peak in the density of states, and is then unreliable.", "Spin–orbit coupling takes its largest spin moment from 0.38 to 0.18 μB."]}, "run_times": {"relaxation_and_ground_state": ["The learned potential PET-MAD, first guess at the structure, which DFT may not use (8 atoms): 10 s on 4 vCPUs (Intel Xeon).", "r²SCAN single point, 13 runs (8 atoms): from 9 s (400 k-points, light settings) to 48 s (800 k-points, spin-polarised) on 4 vCPUs (AMD EPYC), summing to 4.9 min.", "r²SCAN relaxation, 3 runs (8 atoms, 5 steps): from 14 s (800 k-points) to 19 s (400 k-points, spin-polarised) on 16 vCPUs (AMD EPYC), summing to 50 s.", "r²SCAN single point with band energies (8 atoms, 800 k-points, bands at 172 k-points, spin-polarised): 27 s on 16 vCPUs (AMD EPYC).", "r²SCAN single point with density of states (8 atoms, 144 k-points, 1,152-point k-mesh for the density of states, spin-polarised): 32 s on 4 vCPUs (AMD EPYC).", "r²SCAN+SOC single point with density of states (8 atoms, 144 k-points, 1,152-point k-mesh for the density of states): 35 s on 16 vCPUs (AMD EPYC).", "Together these used 52 vCPU-minutes."]}}